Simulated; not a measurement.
{"material": "amorphous C₉₄Si₆ at 3.417 g/cm³", "family": "covalent amorphous films", "design": {"base": "C", "second": "Si", "second_percent": 6, "third": null, "third_percent": 0, "fourth": null, "fourth_percent": 0, "packing": 104}, "nominal_atomic_percent": {"C": 94.0, "Si": 6.0}, "method": "One cell of this glass, which learned potentials quenched from the melt and DFT then relaxed. One cell's values scatter about the glass's. Springs hindered gas molecules from forming while it was hot, and where there is Si they also hinder any O from bonding to C or H. The density is an input. So fast a quench leaves far more dangling bonds than a real film has, and the composition may really crystallise or unmix. VASP then calculated the cells in r²SCAN+rVV10 at one k-point, without spin. A cell counts as relaxed if no force is over 0.15 eV/Å. A learned potential proposes how the ions follow a strain or a field, and directions in which it slides are pinned. That can leave one cell's modulus a fifth too high. The moduli are Voigt's averages, an upper bound. Neighbours are counted within 0.4 Å of the sum of their covalent radii but not across four-membered rings, and their means are over the atoms other than hydrogen. The mean bond length averages each kind of bond's median, and leaves out bonds to hydrogen. The formation energy is from the elements' crystals and molecules, whose runs had their own cutoff and k-meshes, with no correction. The electrons' responses are plain r²SCAN's. The spectrum is of independent electrons on a finer mesh, with the empty bands raised by HSE06's shift. The index is at 633 nm, from ε∞ in a finite field, with that spectrum's dispersion. A defect's absorption can pull a cell's index below √ε∞.", "check_against_measurements": {"summary": "Against measurements on deposited films, at their measured densities, this method's mean error, and its root-mean-square error in a change, were: Young's modulus 15% high and 31% (9 cases, and 4 with no value); index 31% high and 76% (10 cases, and 7 with no value); dielectric constant κ 4% low and 23% (13 cases, and 1 with no value). Over amorphous materials of all sorts, they were 1% high and 2% for 50 bond lengths, and 1% high and 13% for 53 coordination numbers. The index did no better than predicting no change. No formation energy or thermal conductivity was compared.", "properties": {"Young's modulus": {"bar": "missed, with an error in a change of 31%, against a bar of 22% and 143% for predicting no change", "least_change_taken_as_resolved": "37%"}, "dielectric constant κ": {"bar": "missed, with an error in a change of 23%, against a bar of 15% and 40% for predicting no change", "least_change_taken_as_resolved": "27%"}, "mean bond length": {"bar": "missed, with an error in a change of 2.7% among films, against a bar of 2% and 22% for predicting no change", "least_change_taken_as_resolved": "4%"}, "mean coordination number": {"bar": "missed, with an error in a change of 13% (15% among films), against a bar of 10% and 69% for predicting no change", "least_change_taken_as_resolved": "17%"}}, "failed": {"refractive index": "an error in a change of 76%, against a bar of 3.5% and 18% for predicting no change"}}, "atoms_in_the_cell": {"C": 94, "Si": 6}, "density_g_per_cm3": 3.417, "youngs_modulus_gpa": 819.273, "mean_coordination": 3.96, "mean_bond_length_angstrom": 1.573, "formation_energy_ev_per_atom": 0.558, "pressure_gpa": 14.796, "static_dielectric_constant": 8.888, "refractive_index": 2.593, "bulk_modulus_gpa": 393.623, "shear_modulus_gpa": 355.246, "electronic_dielectric_constant": 7.666, "hse06_gap_between_levels_at_gamma_ev": 1.177, "failures": [], "structure_from_the_learned_potential": {"cubic_cell_side_angstrom": 8.575, "positions_angstrom": {"C": [[7.834, 4.186, 2.393], [7.127, 6.579, 2.738], [1.896, 4.098, 1.618], [5.671, 3.682, 3.414], [1.453, 3.281, 0.397], [5.689, 5.556, 1.202], [0.459, 2.354, 1.076], [7.091, 4.279, 3.7], [7.796, 3.702, 4.997], [5.775, 6.289, 4.725], [6.762, 6.54, 7.179], [1.04, 4.135, 7.743], [0.546, 6.602, 0.457], [4.277, 3.595, 1.427], [6.865, 0.236, 1.721], [2.81, 3.633, 6.206], [3.9, 0.931, 5.993], [3.676, 8.05, 6.425], [1.003, 1.946, 6.139], [0.916, 5.954, 2.988], [1.596, 1.322, 4.856], [7.728, 2.814, 1.682], [3.528, 3.058, 7.483], [1.225, 6.605, 7.614], [8.375, 6.838, 3.396], [5.01, 3.391, 4.787], [7.72, 5.575, 6.668], [5.044, 5.591, 5.854], [3.625, 7.25, 5.151], [0.892, 2.016, 3.635], [6.56, 7.928, 2.797], [3.083, 1.505, 4.803], [4.189, 7.002, 2.731], [1.308, 3.364, 6.301], [4.905, 4.675, 2.242], [5.631, 4.3, 5.743], [0.267, 7.784, 5.771], [3.655, 5.762, 5.396], [5.371, 4.997, 8.322], [5.355, 6.126, 7.27], [5.608, 8.482, 0.899], [0.686, 4.077, 5.122], [0.948, 0.125, 2.193], [1.873, 6.064, 4.109], [2.803, 1.738, 2.16], [3.85, 7.085, 0.247], [3.507, 0.951, 3.342], [4.774, 1.247, 0.701], [8.108, 1.234, 3.721], [3.01, 3.232, 2.255], [5.767, 2.199, 2.779], [1.223, 8.376, 4.723], [0.408, 6.37, 6.256], [5.388, 1.305, 7.87], [2.591, 5.147, 6.212], [8.076, 5.664, 0.456], [0.276, 8.357, 3.52], [6.883, 7.89, 7.152], [2.586, 5.429, 1.483], [6.747, 2.009, 8.027], [3.15, 5.512, 0.13], [5.647, 8.395, 3.644], [1.221, 3.54, 3.826], [2.481, 2.226, 8.308], [1.566, 6.479, 1.694], [3.093, 5.213, 3.93], [4.07, 4.229, 8.555], [4.871, 7.282, 4.171], [5.297, 2.463, 1.384], [1.291, 5.486, 5.386], [3.264, 1.198, 0.775], [1.303, 1.573, 2.234], [6.589, 2.81, 0.735], [3.442, 3.06, 4.884], [7.167, 5.542, 1.579], [4.597, 7.427, 7.552], [5.017, 1.111, 3.47], [7.844, 8.533, 6.323], [7.184, 1.647, 2.552], [8.206, 4.71, 7.924], [2.758, 3.726, 3.754], [2.1, 5.403, 7.626], [2.392, 7.48, 4.299], [1.547, 1.333, 7.385], [7.004, 4.413, 5.941], [2.112, 7.866, 1.86], [6.831, 5.805, 3.948], [2.818, 8.26, 0.584], [5.706, 8.419, 7.888], [4.429, 1.92, 6.949], [0.735, 4.433, 2.675], [3.053, 7.991, 3.013], [4.915, 7.108, 1.341], [3.73, 5.59, 2.653]], "Si": [[6.66, 3.789, 7.81], [8.356, 8.228, 0.868], [8.479, 1.329, 8.164], [7.708, 1.683, 5.487], [5.492, 1.65, 5.264], [2.118, 8.205, 7.472]]}}, "structure_relaxed_by_dft": {"cubic_cell_side_angstrom": 8.575, "positions_angstrom": {"C": [[7.827, 4.238, 2.368], [7.153, 6.591, 2.898], [1.897, 4.112, 1.625], [5.667, 3.634, 3.428], [1.476, 3.292, 0.398], [5.689, 5.573, 1.265], [0.483, 2.378, 1.084], [7.053, 4.252, 3.688], [7.804, 3.7, 4.965], [5.713, 6.242, 4.732], [6.934, 6.451, 7.471], [1.035, 4.127, 7.751], [0.492, 6.674, 0.393], [4.276, 3.598, 1.434], [6.888, 0.23, 1.767], [2.794, 3.609, 6.214], [3.863, 0.934, 6.016], [3.749, 8.049, 6.416], [0.961, 1.914, 6.144], [0.922, 6.001, 3.021], [1.585, 1.321, 4.865], [7.741, 2.831, 1.682], [3.541, 3.064, 7.479], [1.183, 6.643, 7.526], [8.433, 7.001, 3.595], [4.995, 3.401, 4.828], [7.762, 5.516, 6.655], [5.079, 5.603, 5.922], [3.638, 7.246, 5.159], [0.912, 2.039, 3.621], [6.576, 7.942, 2.876], [3.064, 1.507, 4.805], [4.195, 7.007, 2.756], [1.287, 3.344, 6.315], [4.898, 4.669, 2.261], [5.656, 4.295, 5.808], [0.043, 7.476, 5.319], [3.671, 5.753, 5.436], [5.358, 5.021, 8.381], [5.43, 6.132, 7.329], [5.668, 8.467, 0.916], [0.696, 4.055, 5.108], [0.988, 0.171, 2.148], [1.902, 6.056, 4.113], [2.824, 1.747, 2.161], [3.878, 7.093, 0.257], [3.494, 0.949, 3.359], [4.796, 1.236, 0.699], [8.139, 1.258, 3.689], [3.013, 3.244, 2.262], [5.771, 2.191, 2.803], [1.231, 8.369, 4.666], [0.397, 6.301, 6.181], [5.413, 1.28, 7.876], [2.587, 5.127, 6.219], [7.86, 5.841, 0.262], [0.341, 8.445, 3.43], [6.954, 7.866, 7.109], [2.571, 5.453, 1.49], [6.739, 2.024, 7.977], [3.136, 5.545, 0.13], [5.649, 8.404, 3.705], [1.226, 3.54, 3.819], [2.502, 2.21, 8.31], [1.518, 6.489, 1.677], [3.112, 5.209, 3.943], [4.063, 4.25, 8.572], [4.849, 7.283, 4.174], [5.3, 2.453, 1.395], [1.316, 5.437, 5.371], [3.282, 1.187, 0.771], [1.333, 1.603, 2.217], [6.596, 2.83, 0.744], [3.425, 3.058, 4.896], [7.183, 5.576, 1.611], [4.658, 7.437, 7.565], [5.017, 1.118, 3.544], [7.627, 8.354, 6.028], [7.2, 1.662, 2.55], [8.204, 4.668, 7.876], [2.76, 3.729, 3.753], [2.076, 5.425, 7.613], [2.405, 7.477, 4.293], [1.532, 1.325, 7.401], [7.027, 4.48, 5.845], [2.122, 7.871, 1.837], [6.614, 5.697, 3.922], [2.843, 8.249, 0.568], [5.774, 8.41, 7.902], [4.414, 1.868, 6.959], [0.723, 4.465, 2.689], [3.057, 7.986, 3.004], [4.941, 7.09, 1.372], [3.723, 5.594, 2.662]], "Si": [[6.612, 3.806, 7.867], [8.379, 8.282, 0.888], [8.464, 1.363, 8.2], [7.715, 1.614, 5.465], [5.539, 1.726, 5.274], [2.133, 8.207, 7.454]]}}, "run_times": ["melt and quenches on learned NEPs in LAMMPS, and an anneal on PET-MAD-S 1.6, 6 runs (100 atoms): 3,885 to 5,784 s each on 4 vCPUs (AMD EPYC, Intel Xeon).", "r²SCAN+rVV10 relaxation in VASP, 6 runs (100 atoms): 292 to 702 s each on 16 vCPUs (AMD EPYC, Intel Xeon).", "r²SCAN response to a field in VASP, 4 runs (100 atoms): 321 to 1,053 s each on 16 vCPUs (AMD EPYC, Intel Xeon).", "r²SCAN+rVV10 force constants in VASP, 2 runs (100 atoms): 371 to 412 s each on 16 vCPUs (AMD EPYC).", "r²SCAN+rVV10 elastic constants in VASP, 5 runs (100 atoms): 299 to 477 s each on 16 vCPUs (AMD EPYC, Intel Xeon).", "HSE06 levels in VASP, 4 runs (100 atoms): 38 to 66 s each on 16 vCPUs (AMD EPYC, Intel Xeon).", "r²SCAN optical spectrum in VASP, 4 runs (100 atoms): 122 to 205 s each on 16 vCPUs (AMD EPYC, Intel Xeon).", "r²SCAN+rVV10 force constants in VASP, with no result, 2 runs: 285 to 321 s each on 16 vCPUs (AMD EPYC).", "r²SCAN+rVV10 elastic constants in VASP, with no result: 286 s on 16 vCPUs (AMD EPYC)."]}